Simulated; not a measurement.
{"formula": "Mg2TiO2(BO3)", "space_group": "Pbam", "property": "Bader charges", "method": {"name": "r²SCAN+U (U = 1.4 eV on Ti), with Bader's analysis of the density", "program": "our DFT code", "known_error": "In our tests on over 100 crystals, our DFT code's and VASP's mean charges of an element differed by 0.01 e in the median, and by about 0.3 e at most, in perchlorates, where our DFT code's match a calculation with all the electrons."}, "notes": ["Sites are numbered by element in the order of the structure's list, and are given only where an element's atoms differ by 0.05 e or more.", "A Bader charge is not an oxidation state: in a salt it's usually smaller, and in an alloy it also counts how the atoms share the space.", "Our own script averages the atoms' charges, and gives any maximum of the density on a bond between two like atoms of a non-metal or metalloid to those atoms.", "The remaining notes are on the crystal's structure and ground state.", "r²SCAN+U can choose the wrong magnetic order, or give one to a crystal that really has none.", "A U can give moments to a compound with one d electron that really has none, as it does the metal SrVO₃, and VO₂, whose ions really pair."], "values": {"mean_charges_e": {"Mg": 1.76, "Ti": 2.03, "B": 2.41, "O": -1.59}, "charges_of_unlike_sites_e": {"O1": -1.47, "O2": -1.54, "O3": -1.69, "O4": -1.63, "O5": -1.63}, "mean_basin_volumes_Å3": {"Mg": 4.6, "Ti": 8.1, "B": 1.6, "O": 13.8}}, "structure": {"cell": {"a": 9.278, "b": 12.378, "c": 3.057}, "sites": [["Mg", "2a", 0, 0, 0], ["Mg", "2d", 0, 0.5, 0.5], ["Mg", "4g", 0.0058, 0.2816, 0], ["Ti", "4h", 0.2407, 0.1153, 0.5], ["B", "4h", 0.223, 0.8605, 0.5], ["O", "4g", 0.1098, 0.1422, 0], ["O", "4g", 0.1142, 0.5784, 0], ["O", "4h", 0.1287, 0.3582, 0.5], ["O", "4h", 0.1463, 0.9568, 0.5], ["O", "4h", 0.1459, 0.7644, 0.5]], "relaxed_in": "r²SCAN+U (U = 1.4 eV on Ti)", "starting_structure": "a calculated one from the Materials Project"}, "ground_state": {"method": "r²SCAN+U", "program": "our DFT code", "energy_above_hull_meV_per_atom": 0, "magnetic_order": "antiferromagnetic"}, "run_times": {"this_property": ["Our DFT code, r²SCAN+U single point with Bader charges (72 atoms, 60 k-points, spin-polarised): 2.6 min on 16 vCPUs (AMD EPYC)."]}}